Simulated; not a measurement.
{"material": "amorphous As₅Se₆₇Te₂₈", "nominal_atomic_percent": {"As": 5.0, "Se": 67.0, "Te": 28.0}, "how_its_cells_were_made": "A learned potential (a NEP) cooled 6 melts of about 100 atoms (starting temperature 1200 K) at 0.7 K/ps, under 0.3 GPa, and another, PET-MAD, annealed them. VASP, in r²SCAN+rVV10 without spin, then relaxed each glass's atoms and volume at 0 K. The melts were cooled under a load, which was chosen to bring six trial glasses near their measured densities. So fast a quench leaves more disorder than a real glass has, and the composition may really crystallise or unmix.", "cell": "Number 4 of 6. One cell's values scatter about the glass's.", "atoms_in_the_cell": {"As": 6, "Se": 68, "Te": 28}, "structure": {"method": "A learned potential's quench, last relaxed in r²SCAN+rVV10 by our DFT code.", "cubic_cell_side_angstrom": 14.934, "positions_angstrom": {"As": [[13.74, 1.06, 1.88], [1.86, 3.34, 3.68], [5.07, 0.36, 14.84], [6.77, 9.73, 13.5], [2.56, 1.05, 12.54], [14.78, 10.69, 10.99]], "Se": [[4.5, 10.01, 2.35], [10.43, 13.69, 12.82], [5.27, 14.09, 3.43], [11.98, 9.36, 1.67], [12.84, 6.09, 0.25], [9.56, 7.31, 10.65], [2.07, 6.86, 7.66], [5.62, 10.01, 7.2], [7.31, 10.02, 10.12], [13.96, 7.31, 5.16], [10.75, 11.89, 9.61], [5.81, 13.38, 1.24], [7.89, 9.86, 0.69], [14.62, 3.98, 2.89], [10.75, 4.19, 4.5], [12.61, 13.31, 9.68], [2.49, 5.63, 3.33], [7.16, 3.6, 8.34], [13.76, 5.57, 6.65], [0.23, 1.27, 13.14], [8.18, 10.27, 4.63], [4.28, 1.77, 1.68], [10.31, 7.46, 5.66], [4.82, 5.57, 3.67], [1.53, 3.24, 6.08], [3.05, 14.62, 5.62], [6.99, 0.3, 4.51], [3.18, 13.23, 7.51], [6.08, 0.68, 11.54], [4.62, 3.5, 11.36], [5.4, 11.76, 13.31], [10.99, 7.34, 1.0], [9.65, 12.66, 2.19], [7.18, 5.03, 0.86], [9.79, 1.98, 10.88], [5.61, 0.39, 9.23], [2.24, 11.12, 6.83], [0.76, 7.66, 9.45], [11.82, 9.65, 12.84], [2.13, 11.1, 11.81], [12.77, 13.78, 4.31], [13.85, 12.84, 11.64], [0.06, 2.89, 0.77], [2.54, 5.76, 12.56], [8.73, 6.17, 7.01], [3.43, 1.31, 9.06], [7.66, 13.46, 5.97], [5.95, 4.05, 13.99], [8.62, 10.4, 12.1], [11.48, 1.09, 7.32], [14.16, 9.5, 13.01], [9.96, 13.42, 6.08], [1.16, 6.83, 14.21], [8.76, 7.99, 4.03], [12.97, 6.27, 12.87], [7.96, 3.11, 2.08], [11.51, 1.99, 1.68], [11.13, 1.95, 4.02], [2.61, 7.72, 0.82], [6.26, 8.53, 1.75], [4.87, 8.83, 5.36], [11.56, 4.45, 12.11], [8.04, 10.05, 6.92], [3.02, 14.22, 14.1], [12.95, 14.38, 0.28], [2.22, 14.73, 10.48], [13.11, 10.46, 7.07], [12.62, 2.84, 8.32]], "Te": [[0.04, 3.16, 11.45], [5.67, 5.08, 9.84], [8.16, 4.14, 4.37], [6.19, 12.31, 9.45], [10.09, 5.41, 9.0], [14.78, 12.5, 0.27], [9.64, 4.62, 13.76], [3.25, 10.2, 0.14], [14.92, 12.07, 7.92], [10.92, 11.87, 4.14], [8.56, 14.12, 14.52], [9.45, 0.45, 8.95], [11.9, 9.59, 9.13], [0.76, 0.81, 5.62], [7.17, 13.27, 12.03], [1.45, 8.33, 5.7], [11.16, 11.09, 14.85], [3.58, 3.59, 0.01], [4.27, 7.6, 12.09], [7.9, 6.3, 12.28], [0.11, 12.69, 4.45], [1.44, 13.66, 2.15], [5.0, 6.23, 6.12], [14.76, 1.61, 9.2], [11.59, 0.98, 12.49], [3.4, 9.49, 10.29], [13.35, 6.49, 9.03], [4.94, 3.3, 7.1]]}}, "density": {"method": "The volume that VASP's r²SCAN+rVV10 gave after the learned potential's quench.", "known_error": "It was about 4% under the measured density in 32 chalcogenide glasses and films.", "g_per_cm3": 4.68}, "thermal_conductivity": {"method": "Calculated by the harmonic theory of Allen and Feldman, in r²SCAN+rVV10 without spin, by our plane-wave PAW DFT code. That relaxed the cell's atoms again at its volume, to 0.003 eV/Å, and found its force constants by perturbation theory, at 300 eV and Γ. They were interpolated to 4×4×4 wavevectors. The long-ranged forces of the Born charges are left out in this cell, where the filled and empty levels at that k-point, which may be a defect's, lie within 0.5 eV, and the levels there are smeared by 0.05 eV. A mode's diffusivity sums its couplings to the others by the heat flux, and we gave that sum's delta function a Gaussian's standard deviation of 0.29 meV, which is four spacings of the lower half of the modes. The modes have Bose–Einstein statistics, and the structure is frozen at every temperature. Anharmonicity, the long free paths of sound waves, any electrons' heat and a film's interfaces are left out.", "known_error": "It usually reads low, and it failed its check on changes. For about 35 chalcogenide glasses and films at room temperature, it gave a median of about 0.75 of the measured value, and 0.6 to 1.15 for eight in ten. Most bulk selenides read about 0.7, as did Ge₂Sb₂Te₅, the best-measured film, while one laboratory's films and two Te-rich glasses mostly read high. It followed the changes among bulk Ge–Ga–Se glasses, but among like tellurides it did worse than assuming none. Other temperatures are unchecked, and many such glasses soften or crystallise below 600 K.", "cautions": ["Some of these results are doubtful; see the notes after them."], "at_300_k_w_per_m_k": 0.123, "along_x_y_and_z_at_300_k_w_per_m_k": [0.127, 0.114, 0.127], "by_temperature_w_per_m_k": {"100 K": 0.116, "150 K": 0.12, "200 K": 0.121, "250 K": 0.122, "300 K": 0.123, "400 K": 0.123, "500 K": 0.123, "600 K": 0.123}, "notes_on_the_results": {"cautions": ["In this cell, some interpolated modes away from Γ are imaginary, and are left out."]}}, "run_times": ["r²SCAN+rVV10 relaxation, perturbation theory and Allen–Feldman sums in our DFT code (102 atoms): 3,507 s on 16 vCPUs (AMD EPYC)."]}